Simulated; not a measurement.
{"material": "amorphous SiO₂/largely crystalline HfO₂ with an oxide layer of 50% In and 50% Zr", "family": "dipole layers between amorphous silica and largely crystalline hafnia", "design": {"dopant": "Zr", "codopant": "In", "share": 50}, "added_cations_1e14_per_cm2": {"In": 3.63, "Zr": 3.63}, "method": "Learned potentials made this structure. NEP89 quenched the two films, and PET-MAD relaxed them, and then, with every mass set to 25 u, melted the middle of the stack at 5000 K, held it at 3200 K for 4.5 ps, cooled it to 1400 K in 9 ps and then to 100 K, and relaxed it. r²SCAN at 500 eV (PAW, Γ point, dipole correction) then relaxed it for up to 12 steps, towards 0.12 eV/Å. Atoms tagged 0 stayed where the potentials put them, and those tagged 2 moved as one body. The undoped stacks' and crystalline oxides' values were calculated beforehand in the DFT code, with the same PAW files. A threshold shift is the vacuum step of a blank, which is the same stack with a layer of HfO₂, less this stack's.", "check_against_measurements": "This method missed its check: for six elements, differences between mean shifts were 0.32 V off, where 0.25 was allowed and predicting no change gives 0.44. That supports a large change's direction, and not its size. The other quantities are unchecked. No measured shift was compared for In. No measured shift was compared for Zr.", "limits": "There is no silicon channel, gate metal or fixed charge, and the layer was put at the interface by hand. The potentials have no explicit long-range electrostatics. PET-MAD's energies favour large dipoles more than r²SCAN's do, so it probably exaggerates differences between layers. The slab's free faces can set its gap. The melt's height is fixed by an assumed volume for each oxide, which the added thickness mostly repeats.", "note": "This is one small glass. Its step scatters from glass to glass by 0.6 to 1.2 V, depending on the layer, so only the mean of many is a prediction. A state's shares are as the DFT code divides it among the atoms, and another division would give other shares.", "zero_of_the_shifts": "The blank only adds HfO₂ to HfO₂, which should shift nothing, yet its vacuum step lies 0.26 ± 0.05 V from that of the stack with no layer, for an unknown cause. So the zero of these shifts is unsure by about that much, and those from the blank were mostly more negative than the measured ones. This layer's mean shift is negative from the blank and positive from the stack with no layer, so the calculation doesn't show which way it moves a threshold.", "threshold_shift_of_all_cells_V": {"mean": -0.121, "standard_error": 0.066, "cells": 128, "mean_from_the_stack_with_no_layer": 0.144}, "r2SCAN": {"vacuum_step_hafnia_less_silica_eV": -1.685, "slab_gap_eV": 3.855, "highest_filled_state_shares": {"O": 0.94, "Si": 0.03, "Hf": 0.01, "In": 0.01, "Zr": 0.01}, "lowest_empty_state_shares": {"O": 0.39, "Si": 0.0, "Hf": 0.19, "In": 0.02, "Zr": 0.39}, "threshold_shift_V": -0.314, "largest_force_left_eV_per_angstrom": 2.419, "dopants": {"In": {"effective_coordination_number": 4.81, "oxygen_bond_angstrom": 2.127, "share_of_its_oxygens_on_Si": 0.12, "share_of_its_oxygens_on_Hf": 0.82}, "Zr": {"effective_coordination_number": 4.5, "oxygen_bond_angstrom": 2.06, "share_of_its_oxygens_on_Si": 0.21, "share_of_its_oxygens_on_Hf": 0.68}}, "Si_O_Si_bridges": 43, "oxygens_on_one_Si": 10, "O_O_bonds": 0}, "HSE06_on_that_structure": {"vacuum_step_hafnia_less_silica_eV": -1.815, "slab_gap_eV": 4.949}, "structure_from_the_learned_potentials": {"cell_angstrom": [10.5, 10.5, 29.0], "elements": "O O O O Si O O Si O O O Si O O Si O O Si O O O O O O O O O O Si O Si O Si O O Si O Si O O O O Si O Si O O Si O O Si Si Si O O Si O O O O O Si Si O Si Si O Si Si Si O O O O O O O O O O O Hf Hf O Hf Hf O O O O O O O O O O O O O Hf O Hf O Hf O O O Hf O O O O Hf O O O O O Hf O Hf O Hf Hf Hf Hf Hf Hf Hf Hf O O O Hf Hf O O Hf O O O Hf O Hf O In O Zr O Zr O In Zr O O O O O O O O Zr O In In O", "tags": "1011110101001111001100110100100110001000100101010101011100000001010010011121111122212121112221212222221212111222111122121121111121221222222211121111111111111111111111", "positions_angstrom": [[1.059, 1.992, 9.742], [8.316, 8.392, 5.374], [1.597, 6.475, 15.85], [1.721, 0.08, 12.089], [1.005, 3.333, 13.117], [8.837, 4.913, 12.486], [6.318, 6.711, 5.195], [1.654, 4.981, 15.305], [1.421, 1.264, 5.449], [6.635, 0.753, 10.211], [6.534, 1.057, 5.874], [5.37, 5.598, 5.887], [4.707, 9.383, 10.287], [4.321, 5.155, 9.625], [8.645, 8.776, 11.407], [1.16, 4.818, 13.773], [9.181, 1.003, 5.515], [1.27, 0.757, 8.746], [7.295, 2.085, 12.538], [9.218, 1.32, 10.868], [0.269, 9.429, 5.65], [5.67, 9.144, 5.682], [7.966, 7.402, 12.112], [3.392, 7.49, 8.997], [2.613, 5.385, 7.49], [6.659, 5.392, 10.959], [7.86, 4.992, 8.051], [8.038, 2.604, 7.232], [5.036, 5.472, 11.073], [3.978, 0.631, 5.65], [2.709, 4.539, 6.106], [9.089, 6.068, 10.103], [3.784, 8.072, 10.463], [3.137, 3.019, 6.403], [5.168, 0.045, 7.947], [8.206, 8.943, 8.274], [1.195, 9.884, 9.589], [0.126, 0.5, 6.033], [1.202, 4.577, 5.514], [2.591, 0.856, 7.819], [2.475, 2.667, 13.052], [9.595, 8.329, 7.695], [6.825, 8.054, 5.956], [4.671, 7.045, 11.364], [2.78, 1.459, 6.318], [4.109, 1.331, 10.276], [8.992, 4.563, 5.712], [8.149, 5.836, 11.421], [10.44, 6.802, 5.721], [4.611, 4.641, 12.411], [10.389, 5.257, 6.194], [1.212, 9.384, 11.14], [3.793, 6.082, 8.331], [10.255, 8.777, 11.554], [9.355, 3.52, 9.586], [7.702, 0.996, 11.449], [3.939, 5.173, 5.218], [8.042, 10.459, 7.708], [7.034, 8.044, 7.585], [0.086, 0.824, 7.645], [4.993, 6.322, 7.287], [9.786, 8.22, 6.08], [7.77, 4.099, 6.702], [8.184, 8.824, 9.865], [9.235, 4.966, 8.921], [5.171, 0.301, 9.595], [6.305, 4.276, 6.043], [5.329, 0.082, 6.324], [10.224, 2.534, 10.485], [7.97, 1.132, 6.597], [10.423, 5.112, 7.829], [2.38, 8.264, 11.244], [10.367, 0.034, 15.91], [5.182, 4.314, 17.287], [5.644, 7.104, 23.751], [4.539, 7.31, 20.066], [6.693, 0.045, 19.8], [9.715, 3.467, 20.169], [4.669, 0.504, 13.441], [9.799, 1.768, 18.0], [8.406, 1.852, 21.988], [1.686, 8.849, 23.377], [4.273, 0.101, 22.278], [7.042, 2.382, 18.816], [9.52, 3.603, 22.278], [9.025, 5.288, 19.61], [5.685, 5.347, 21.795], [4.92, 6.615, 15.012], [4.491, 1.792, 17.707], [7.134, 5.314, 19.214], [8.086, 7.099, 23.803], [2.834, 0.1, 23.801], [3.158, 5.351, 21.989], [8.515, 3.069, 15.784], [0.393, 7.102, 23.749], [2.022, 2.784, 19.015], [5.644, 3.6, 23.752], [0.436, 8.849, 21.792], [2.834, 3.6, 23.805], [1.686, 5.35, 23.377], [8.085, 0.1, 23.801], [6.938, 8.849, 23.378], [8.4, 7.527, 15.169], [1.687, 1.848, 23.377], [8.224, 9.057, 18.314], [0.435, 5.351, 21.791], [9.622, 0.159, 20.081], [10.419, 8.803, 19.552], [9.303, 7.216, 20.2], [3.157, 1.852, 21.988], [8.408, 8.85, 21.988], [8.406, 5.351, 21.987], [4.91, 4.543, 14.391], [7.079, 0.695, 16.659], [4.634, 3.59, 20.042], [2.869, 8.164, 17.56], [8.085, 3.602, 23.805], [5.684, 1.842, 21.795], [3.19, 8.934, 19.501], [0.434, 1.841, 21.793], [3.089, 3.244, 17.398], [4.044, 0.142, 20.24], [6.937, 1.848, 23.379], [5.137, 5.359, 19.026], [10.446, 2.169, 16.059], [1.491, 6.515, 17.888], [5.257, 1.7, 19.592], [0.478, 1.885, 19.67], [4.272, 3.602, 22.281], [8.072, 0.676, 18.473], [2.834, 7.1, 23.802], [5.685, 8.848, 21.795], [1.549, 10.264, 19.073], [9.523, 0.101, 22.276], [6.937, 5.35, 23.379], [3.157, 8.85, 21.988], [0.394, 3.602, 23.747], [4.272, 7.102, 22.278], [5.644, 0.101, 23.751], [0.393, 0.101, 23.749], [0.922, 3.974, 16.363], [4.652, 8.047, 16.514], [0.267, 8.384, 17.576], [9.523, 7.101, 22.276], [7.92, 10.005, 12.166], [1.784, 10.098, 16.85], [4.941, 9.338, 18.292], [6.816, 7.235, 14.209], [1.921, 1.678, 16.484], [6.322, 8.553, 19.408], [6.834, 5.18, 14.261], [8.228, 3.458, 13.762], [3.375, 1.167, 12.151], [3.172, 4.337, 15.436], [5.835, 7.097, 17.821], [0.369, 3.411, 11.655], [1.597, 7.621, 19.708], [3.039, 5.274, 18.235], [3.719, 9.939, 15.93], [5.526, 2.675, 15.011], [6.038, 8.968, 15.219], [5.294, 0.478, 15.329], [10.393, 2.541, 14.019], [9.149, 8.913, 16.37], [6.699, 2.974, 16.809], [10.235, 5.648, 18.17]]}, "structure_after_r2SCAN": {"cell_angstrom": [10.5, 10.5, 29.0], "elements": "O O O O Si O O Si O O O Si O O Si O O Si O O O O O O O O O O Si O Si O Si O O Si O Si O O O O Si O Si O O Si O O Si Si Si O O Si O O O O O Si Si O Si Si O Si Si Si O O O O O O O O O O O Hf Hf O Hf Hf O O O O O O O O O O O O O Hf O Hf O Hf O O O Hf O O O O Hf O O O O O Hf O Hf O Hf Hf Hf Hf Hf Hf Hf Hf O O O Hf Hf O O Hf O O O Hf O Hf O In O Zr O Zr O In Zr O O O O O O O O Zr O In In O", "tags": "1011110101001111001100110100100110001000100101010101011100000001010010011121111122212121112221212222221212111222111122121121111121221222222211121111111111111111111111", "positions_angstrom": [[1.022, 1.972, 9.76], [8.316, 8.392, 5.374], [1.461, 6.939, 15.345], [1.872, 0.114, 12.069], [0.76, 3.671, 12.827], [8.629, 4.856, 12.419], [6.318, 6.711, 5.195], [1.492, 5.424, 14.86], [1.421, 1.264, 5.449], [6.62, 0.737, 10.185], [6.534, 1.057, 5.874], [5.37, 5.598, 5.887], [4.597, 9.506, 10.292], [4.266, 5.179, 9.638], [8.705, 8.824, 11.381], [0.911, 5.192, 13.386], [9.181, 1.003, 5.515], [1.27, 0.757, 8.746], [7.208, 2.041, 12.516], [9.188, 1.335, 10.87], [0.269, 9.429, 5.65], [5.67, 9.144, 5.682], [7.999, 7.455, 12.006], [3.427, 7.536, 8.943], [2.613, 5.385, 7.49], [6.646, 5.499, 10.782], [7.86, 4.992, 8.051], [8.038, 2.604, 7.232], [5.044, 5.566, 11.029], [3.978, 0.631, 5.65], [2.709, 4.539, 6.106], [9.141, 6.045, 10.111], [3.764, 8.135, 10.416], [3.137, 3.019, 6.403], [5.168, 0.045, 7.947], [8.206, 8.943, 8.274], [1.229, 9.893, 9.597], [0.126, 0.5, 6.033], [1.202, 4.577, 5.514], [2.591, 0.856, 7.819], [2.22, 2.983, 12.776], [9.595, 8.329, 7.695], [6.825, 8.054, 5.956], [4.738, 7.162, 11.285], [2.78, 1.459, 6.318], [4.12, 1.481, 10.182], [8.992, 4.563, 5.712], [8.102, 5.886, 11.367], [10.44, 6.802, 5.721], [4.665, 4.801, 12.404], [10.389, 5.257, 6.194], [1.276, 9.426, 11.158], [3.793, 6.082, 8.331], [10.295, 8.884, 11.591], [9.236, 3.436, 9.401], [7.665, 0.999, 11.427], [3.939, 5.173, 5.218], [8.042, 10.459, 7.708], [7.034, 8.044, 7.585], [0.086, 0.824, 7.645], [4.993, 6.322, 7.287], [9.786, 8.22, 6.08], [7.77, 4.099, 6.702], [8.228, 8.873, 9.855], [9.235, 4.966, 8.921], [5.14, 0.377, 9.572], [6.305, 4.276, 6.043], [5.329, 0.082, 6.324], [10.132, 2.56, 10.372], [7.97, 1.132, 6.597], [10.423, 5.112, 7.829], [2.363, 8.223, 11.226], [10.192, 0.598, 15.434], [4.861, 4.942, 16.7], [5.247, 7.54, 23.238], [4.154, 7.726, 19.611], [6.362, 0.525, 19.421], [9.414, 3.892, 19.664], [4.613, 1.239, 13.43], [9.587, 2.165, 17.631], [8.01, 2.288, 21.475], [1.29, 9.285, 22.864], [3.876, 0.537, 21.765], [6.742, 2.763, 18.43], [9.124, 4.038, 21.765], [8.715, 5.671, 19.066], [5.288, 5.783, 21.282], [4.704, 7.185, 14.689], [4.374, 2.242, 17.077], [6.895, 5.363, 18.311], [7.689, 7.534, 23.29], [2.437, 0.536, 23.288], [2.761, 5.787, 21.476], [8.505, 3.734, 15.66], [-0.004, 7.538, 23.236], [1.808, 3.246, 18.612], [5.247, 4.036, 23.24], [0.04, 9.284, 21.279], [2.438, 4.036, 23.292], [1.289, 5.786, 22.864], [7.689, 0.536, 23.288], [6.542, 9.285, 22.865], [8.232, 8.227, 14.796], [1.29, 2.284, 22.864], [7.965, 9.505, 18.02], [0.038, 5.787, 21.278], [9.312, 0.583, 19.648], [10.016, 9.204, 19.004], [8.866, 7.609, 19.69], [2.76, 2.287, 21.476], [8.012, 9.285, 21.475], [8.009, 5.787, 21.474], [4.882, 5.125, 14.409], [7.206, 0.982, 16.261], [4.333, 4.02, 19.414], [2.573, 8.64, 17.116], [7.688, 4.038, 23.292], [5.288, 2.278, 21.282], [2.806, 9.381, 19.042], [0.037, 2.277, 21.28], [2.834, 3.714, 16.979], [3.648, 0.62, 19.741], [6.54, 2.284, 22.866], [4.762, 5.888, 18.539], [10.276, 2.668, 15.734], [1.176, 6.991, 17.336], [4.932, 2.1, 19.078], [0.298, 2.246, 19.224], [3.875, 4.037, 21.768], [7.852, 1.142, 18.163], [2.438, 7.536, 23.29], [5.288, 9.284, 21.282], [1.194, 10.724, 18.64], [9.126, 0.537, 21.763], [6.541, 5.786, 22.866], [2.76, 9.286, 21.475], [-0.003, 4.038, 23.234], [3.876, 7.538, 21.765], [5.248, 0.537, 23.238], [-0.003, 0.536, 23.236], [0.825, 4.496, 16.047], [4.43, 8.596, 16.14], [-0.093, 8.892, 17.043], [9.126, 7.537, 21.763], [7.888, 9.996, 12.155], [1.527, 10.531, 16.327], [4.662, 9.829, 17.919], [6.662, 7.826, 13.871], [1.746, 2.151, 16.14], [6.029, 9.051, 19.067], [6.772, 5.863, 14.11], [7.729, 3.626, 13.709], [3.292, 1.53, 12.037], [2.971, 4.726, 14.964], [5.613, 7.584, 17.538], [0.214, 3.689, 11.34], [1.219, 8.047, 19.184], [2.784, 5.79, 17.793], [3.518, 10.418, 15.581], [5.9, 3.328, 14.869], [5.854, 9.537, 15.029], [5.201, 1.11, 15.317], [10.2, 2.864, 13.744], [8.676, 9.779, 15.95], [6.803, 4.063, 16.789], [9.957, 6.084, 17.699]]}, "run_times": ["melt and quench of 2 cells with the learned potential PET-MAD, 64 runs (166 atoms): 2,356 to 4,833 s each on 4 vCPUs (AMD EPYC, Intel Xeon).", "r²SCAN relaxation, 128 runs (166 atoms): 92 to 1,070 s each on 16 vCPUs (AMD EPYC, Intel Xeon).", "HSE06 single point, 4 runs (166 atoms): 469 to 972 s each on 16 vCPUs (AMD EPYC, Intel Xeon)."]}